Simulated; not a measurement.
{"material": "amorphous SiO₂/largely crystalline HfO₂ with an oxide layer of 50% Mg and 50% V, at 3.6×10¹⁴ cations/cm²", "family": "thinner and thicker dipole layers between amorphous silica and largely crystalline hafnia", "design": {"dopant": "V", "codopant": "Mg", "share": 50, "cations": 4}, "added_cations_1e14_per_cm2": {"Mg": 1.81, "V": 1.81}, "method": "Learned potentials made this structure. NEP89 quenched the two films, and PET-MAD relaxed them, and then, with every mass set to 25 u, melted the middle of the stack at 5000 K, held it at 3200 K for 4.5 ps, cooled it to 1400 K in 9 ps and then to 100 K, and relaxed it. r²SCAN at 500 eV (PAW, Γ point, dipole correction) then relaxed it for up to 12 steps, towards 0.12 eV/Å. Atoms tagged 0 stayed where the potentials put them, and those tagged 2 moved as one body. The undoped stacks' and crystalline oxides' values were calculated beforehand in the DFT code, with the same PAW files. A threshold shift is the vacuum step of a blank, which is the same stack with a layer of HfO₂, less this stack's. The blank's layer has as many cations as this one. What HSE06 adds to the blank is taken from a blank with eight. No cell was tested for whether bonds still join the silica to the hafnia.", "check_against_measurements": "At this dose the method failed its check. With La, Al and Y, mean shifts from the blank were 0.165 V off, where predicting no shift gives 0.166, though the three came out in the measured order. From the stack with no layer, which wasn't the check's zero, they were 0.05 V off. The measured values were interpolated or scaled from other doses, and the other elements and quantities are unchecked at this one. Measured with Mg alone, in other stacks: −0.2 V (Ritzenthaler et al., ICICDT 2015) and −0.5 V (Sato et al., VLSI Symposium 2008), both at unknown doses. No measured shift was compared for V.", "limits": "There is no silicon channel, gate metal or fixed charge, and the layer was put at the interface by hand. The potentials have no explicit long-range electrostatics. PET-MAD's energies favour large dipoles more than r²SCAN's do, so it probably exaggerates differences between layers. The slab's free faces can set its gap. The melt's height is fixed by an assumed volume for each oxide, which the added thickness mostly repeats.", "note": "This is one small glass. Its step scatters from glass to glass by 0.6 to 1.2 V, depending on the layer, so only the mean of many is a prediction. A state's shares are as the DFT code divides it among the atoms, and another division would give other shares.", "zero_of_the_shifts": "The blank only adds HfO₂ to HfO₂, which should shift nothing, yet its vacuum step lies 0.21 ± 0.05 V from that of the stack with no layer, for an unknown cause. So the zero of these shifts is unsure by about that much, and those from the blank were mostly more negative than the measured ones. This layer's mean shift is negative from the blank and positive from the stack with no layer, so the calculation doesn't show which way it moves a threshold.", "threshold_shift_of_all_cells_V": {"mean": -0.188, "standard_error": 0.069, "cells": 125, "mean_from_the_stack_with_no_layer": 0.022}, "r2SCAN": {"vacuum_step_hafnia_less_silica_eV": -1.173, "slab_gap_eV": 2.601, "highest_filled_state_shares": {"Si": 0.0, "O": 0.95, "Hf": 0.04, "V": 0.0, "Mg": 0.0}, "lowest_empty_state_shares": {"Si": 0.0, "O": 0.27, "Hf": 0.03, "V": 0.7, "Mg": 0.0}, "threshold_shift_V": 0.021, "largest_force_left_eV_per_angstrom": 0.101, "dopants": {"Mg": {"effective_coordination_number": 4.69, "oxygen_bond_angstrom": 2.055, "share_of_its_oxygens_on_Si": 0.3, "share_of_its_oxygens_on_Hf": 0.9}, "V": {"effective_coordination_number": 4.06, "oxygen_bond_angstrom": 1.747, "share_of_its_oxygens_on_Si": 0.22, "share_of_its_oxygens_on_Hf": 0.78}}, "Si_O_Si_bridges": 41, "oxygens_on_one_Si": 14, "O_O_bonds": 0}, "structure_from_the_learned_potentials": {"cell_angstrom": [10.5, 10.5, 28.0], "elements": "Si O O O O Si O Si O O O O O O O O Si O O O O Si Si O Si Si Si Si O O O O O O O O O Si O O O Si Si O O O Si O Si Si Si Si O O Si O O O O O O O Si Si O O Si Si O Si O O Hf O O O Hf O O Hf O Hf Hf Hf O O O Hf Hf Hf O O O O O O O O O O O Hf O Hf Hf O O O Hf Hf O Hf O Hf O O O O O Hf Hf O O O O O Hf O O O O Hf Hf O Hf O O O O O O O Hf Hf O O O O O V V Mg Mg O O", "tags": "11111001100110100000000001110111011111111100100110011011011010110000000121211111112121121212121212212222112111111121222221222111221221112222122211111111111", "positions_angstrom": [[5.05, 2.503, 13.647], [8.123, 5.976, 11.764], [8.335, 1.432, 11.437], [2.74, 6.295, 11.996], [4.239, 0.127, 10.532], [8.188, 0.898, 6.895], [1.486, 5.811, 5.246], [4.202, 10.482, 12.146], [0.183, 5.612, 11.958], [5.612, 6.841, 7.243], [10.018, 4.666, 8.505], [6.909, 3.757, 11.061], [8.942, 3.66, 12.689], [2.063, 1.444, 7.866], [8.799, 9.485, 10.386], [3.98, 1.221, 5.918], [5.26, 0.381, 6.488], [0.76, 6.857, 7.561], [5.217, 0.581, 8.089], [10.128, 4.132, 5.999], [8.543, 2.496, 7.222], [6.962, 6.324, 8.041], [1.515, 7.2, 6.155], [6.756, 0.891, 6.083], [4.861, 9.972, 9.197], [1.349, 6.454, 11.245], [9.43, 0.427, 10.839], [7.707, 2.784, 12.092], [9.312, 0.175, 5.921], [5.391, 9.652, 12.808], [1.035, 8.047, 11.118], [5.064, 2.191, 15.24], [3.102, 7.544, 6.369], [2.686, 9.743, 12.428], [9.446, 5.734, 14.218], [4.115, 1.438, 12.846], [6.251, 9.352, 9.772], [9.278, 5.264, 12.676], [1.754, 10.326, 9.962], [10.21, 1.266, 9.634], [6.552, 5.714, 9.487], [8.779, 1.352, 15.744], [1.259, 4.335, 5.96], [4.125, 8.691, 8.504], [1.575, 5.787, 9.796], [7.865, 5.227, 7.176], [2.407, 1.551, 6.236], [3.715, 4.669, 16.571], [2.395, 4.293, 15.768], [0.943, 5.465, 8.383], [9.067, 4.085, 7.254], [7.73, 9.168, 9.191], [1.98, 7.675, 16.353], [0.387, 9.993, 7.785], [1.406, 9.593, 11.363], [0.06, 10.382, 11.938], [1.448, 0.438, 5.54], [5.566, 6.001, 11.984], [8.952, 0.755, 17.264], [7.754, 7.709, 8.474], [4.442, 3.966, 13.489], [8.077, 10.421, 8.24], [6.748, 5.392, 11.071], [6.073, 2.41, 16.459], [0.643, 8.482, 5.603], [5.111, 9.277, 6.164], [0.287, 9.986, 6.162], [4.492, 8.036, 7.047], [2.027, 2.975, 5.502], [0.948, 0.635, 8.786], [1.867, 4.512, 7.463], [0.734, 7.969, 14.083], [8.43, 9.69, 21.215], [8.564, 0.298, 14.601], [4.549, 9.683, 22.702], [10.216, 2.156, 15.473], [10.367, 0.652, 18.671], [0.632, 9.2, 18.468], [3.154, 9.647, 19.052], [4.065, 5.886, 13.295], [0.682, 6.526, 18.735], [4.348, 4.565, 18.43], [0.596, 0.928, 22.312], [2.462, 8.88, 14.796], [7.315, 0.941, 20.932], [8.584, 6.143, 19.191], [8.063, 8.128, 14.598], [5.847, 0.936, 22.326], [9.56, 7.852, 18.507], [3.187, 6.174, 21.221], [3.144, 6.077, 19.099], [1.74, 9.676, 22.74], [7.987, 2.696, 19.124], [4.55, 6.178, 22.703], [6.048, 9.696, 18.922], [1.742, 6.173, 22.74], [2.328, 2.744, 15.251], [6.995, 6.19, 22.754], [1.745, 2.675, 22.739], [7.596, 2.444, 15.93], [4.6, 4.434, 20.738], [0.598, 7.927, 22.317], [4.596, 0.931, 20.74], [0.597, 4.426, 22.316], [0.484, 6.427, 15.322], [3.211, 10.253, 15.976], [4.553, 2.686, 22.695], [8.211, 5.271, 16.632], [4.549, 10.114, 17.485], [2.286, 7.898, 18.348], [1.109, 4.686, 16.746], [6.063, 8.607, 14.402], [4.088, 7.746, 14.224], [1.119, 4.376, 18.862], [9.842, 0.94, 20.728], [0.206, 2.705, 18.822], [9.847, 7.935, 20.733], [4.6, 7.926, 20.743], [9.8, 9.69, 22.686], [5.846, 4.436, 22.328], [8.433, 6.19, 21.221], [5.969, 3.764, 17.366], [7.318, 7.938, 20.935], [6.996, 2.687, 22.748], [6.992, 9.687, 22.745], [8.736, 9.731, 19.182], [7.615, 4.526, 18.419], [6.004, 5.703, 18.915], [2.069, 0.926, 20.924], [9.801, 6.184, 22.694], [5.718, 1.311, 17.582], [8.431, 2.69, 21.217], [3.186, 9.677, 21.223], [4.388, 7.97, 17.678], [5.884, 7.773, 18.904], [2.21, 5.372, 14.555], [9.844, 4.438, 20.732], [2.073, 7.925, 20.931], [7.317, 4.443, 20.937], [2.069, 4.426, 20.926], [2.923, 3.264, 18.971], [9.803, 2.686, 22.688], [5.848, 7.933, 22.33], [3.185, 2.678, 21.218], [6.262, 6.656, 15.335], [0.994, 10.47, 14.665], [9.735, 7.452, 16.5], [5.799, 9.613, 15.95], [7.465, 7.724, 17.502], [1.259, 1.382, 15.633], [7.816, 6.856, 15.995], [9.711, 9.326, 14.19], [7.266, 0.753, 18.741], [1.317, 1.007, 17.24], [6.594, 2.338, 13.168]]}, "structure_after_r2SCAN": {"cell_angstrom": [10.5, 10.5, 28.0], "elements": "Si O O O O Si O Si O O O O O O O O Si O O O O Si Si O Si Si Si Si O O O O O O O O O Si O O O Si Si O O O Si O Si Si Si Si O O Si O O O O O O O Si Si O O Si Si O Si O O Hf O O O Hf O O Hf O Hf Hf Hf O O O Hf Hf Hf O O O O O O O O O O O Hf O Hf Hf O O O Hf Hf O Hf O Hf O O O O O Hf Hf O O O O O Hf O O O O Hf Hf O Hf O O O O O O O Hf Hf O O O O O V V Mg Mg O O", "tags": "11111001100110100000000001110111011111111100100110011011011010110000000121211111112121121212121212212222112111111121222221222111221221112222122211111111111", "positions_angstrom": [[5.021, 2.416, 13.576], [8.12, 5.91, 11.708], [8.301, 1.382, 11.361], [2.729, 6.303, 11.984], [4.216, 0.128, 10.506], [8.188, 0.898, 6.895], [1.486, 5.811, 5.246], [4.167, 10.424, 12.107], [0.176, 5.542, 11.908], [5.612, 6.841, 7.243], [10.018, 4.666, 8.505], [6.871, 3.711, 11.009], [8.912, 3.583, 12.618], [2.063, 1.444, 7.866], [8.81, 9.45, 10.368], [3.98, 1.221, 5.918], [5.26, 0.381, 6.488], [0.76, 6.857, 7.561], [5.217, 0.581, 8.089], [10.128, 4.132, 5.999], [8.543, 2.496, 7.222], [6.962, 6.324, 8.041], [1.515, 7.2, 6.155], [6.756, 0.891, 6.083], [4.861, 9.972, 9.197], [1.338, 6.42, 11.23], [9.43, 0.396, 10.813], [7.668, 2.72, 12.023], [9.312, 0.175, 5.921], [5.361, 9.59, 12.746], [0.984, 8.004, 11.076], [5.039, 2.082, 15.16], [3.102, 7.544, 6.369], [2.674, 9.652, 12.37], [9.409, 5.631, 14.155], [4.046, 1.37, 12.807], [6.253, 9.354, 9.771], [9.264, 5.18, 12.609], [1.75, 10.284, 9.931], [10.216, 1.263, 9.63], [6.541, 5.694, 9.464], [8.768, 1.192, 15.594], [1.259, 4.335, 5.96], [4.125, 8.691, 8.504], [1.597, 5.762, 9.785], [7.865, 5.227, 7.176], [2.407, 1.551, 6.236], [3.726, 4.516, 16.444], [2.403, 4.146, 15.644], [0.943, 5.465, 8.383], [9.067, 4.085, 7.254], [7.729, 9.163, 9.185], [1.994, 7.516, 16.239], [0.387, 9.993, 7.785], [1.384, 9.542, 11.318], [0.063, 10.353, 11.901], [1.448, 0.438, 5.54], [5.564, 5.965, 11.952], [8.96, 0.597, 17.11], [7.754, 7.709, 8.474], [4.451, 3.888, 13.407], [8.077, 10.421, 8.24], [6.734, 5.345, 11.036], [6.078, 2.26, 16.351], [0.643, 8.482, 5.603], [5.111, 9.277, 6.164], [0.287, 9.986, 6.162], [4.492, 8.036, 7.047], [2.027, 2.975, 5.502], [0.948, 0.635, 8.786], [1.867, 4.512, 7.463], [0.747, 7.82, 13.984], [8.444, 9.523, 21.079], [8.546, 0.14, 14.45], [4.564, 9.516, 22.566], [10.2, 2.006, 15.312], [10.363, 0.492, 18.526], [0.634, 9.044, 18.305], [3.154, 9.487, 18.932], [4.059, 5.804, 13.25], [0.68, 6.368, 18.602], [4.356, 4.41, 18.306], [0.61, 0.762, 22.176], [2.465, 8.753, 14.708], [7.329, 0.774, 20.796], [8.588, 5.985, 19.056], [8.071, 7.993, 14.487], [5.861, 0.769, 22.19], [9.563, 7.69, 18.368], [3.201, 6.007, 21.085], [3.14, 5.905, 18.967], [1.755, 9.509, 22.604], [7.99, 2.526, 18.986], [4.564, 6.011, 22.567], [6.053, 9.534, 18.803], [1.756, 6.006, 22.604], [2.322, 2.604, 15.109], [7.009, 6.023, 22.618], [1.759, 2.508, 22.603], [7.587, 2.283, 15.792], [4.614, 4.266, 20.602], [0.612, 7.76, 22.181], [4.61, 0.764, 20.604], [0.611, 4.259, 22.18], [0.5, 6.287, 15.229], [3.212, 10.132, 15.869], [4.567, 2.518, 22.559], [8.208, 5.111, 16.509], [4.548, 9.965, 17.377], [2.288, 7.738, 18.229], [1.124, 4.528, 16.623], [6.082, 8.49, 14.287], [4.113, 7.648, 14.167], [1.132, 4.215, 18.743], [9.857, 0.774, 20.592], [0.218, 2.551, 18.695], [9.861, 7.768, 20.597], [4.614, 7.759, 20.607], [9.814, 9.523, 22.55], [5.86, 4.269, 22.192], [8.447, 6.022, 21.085], [5.986, 3.607, 17.261], [7.332, 7.771, 20.8], [7.01, 2.52, 22.612], [7.006, 9.52, 22.609], [8.738, 9.576, 19.039], [7.619, 4.368, 18.3], [6.007, 5.544, 18.811], [2.083, 0.759, 20.788], [9.815, 6.017, 22.558], [5.724, 1.154, 17.465], [8.445, 2.523, 21.081], [3.2, 9.51, 21.087], [4.392, 7.813, 17.568], [5.905, 7.612, 18.767], [2.217, 5.236, 14.443], [9.858, 4.271, 20.596], [2.087, 7.758, 20.795], [7.331, 4.276, 20.801], [2.083, 4.259, 20.79], [2.946, 3.097, 18.842], [9.817, 2.519, 22.552], [5.862, 7.766, 22.194], [3.199, 2.511, 21.082], [6.278, 6.478, 15.148], [0.976, 10.311, 14.575], [9.734, 7.294, 16.38], [5.816, 9.448, 15.853], [7.462, 7.561, 17.347], [1.246, 1.252, 15.497], [7.817, 6.683, 15.842], [9.709, 9.16, 14.099], [7.271, 0.582, 18.61], [1.305, 0.878, 17.101], [6.556, 2.233, 13.076]]}, "run_times": ["melt and quench of 2 cells with the learned potential PET-MAD, 64 runs (155 atoms): 1,816 to 5,618 s each on 4 vCPUs (AMD EPYC, Intel Xeon).", "r²SCAN relaxation, 128 runs (155 atoms): 90 to 798 s each on 16 vCPUs (AMD EPYC, Intel Xeon).", "HSE06 single point, 4 runs (155 atoms): 434 to 780 s each on 16 vCPUs (AMD EPYC)."]}